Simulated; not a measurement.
{"formula": "TaFeAs", "space_group": "F-43m", "property": "band gap", "method": {"name": "HSE06, without phonons or spin–orbit coupling, but for the values that name the coupling", "program": "dft", "known_error": "In our tests on eight compounds of Cr, Fe, Co or Ni without moments, HSE06's gap was always wider than the measured one, by 0.5 to 2.3 eV, about as much as it lay above plain r²SCAN's."}, "notes": ["The change that spin–orbit coupling makes to the gap is from HSE06 made self-consistent with it.", "The remaining notes are on the crystal's structure and ground state.", "r²SCAN puts the magnetic metals Cr, Fe and Co too low in energy beside many of their compounds, so one that has been made can seem unstable, most of all where that element is among its competing phases."], "structure": {"cell": {"a": 5.658}, "sites": [["Ta", "4a", 0, 0, 0], ["Fe", "4c", 0.25, 0.25, 0.25], ["As", "4b", 0.5, 0.5, 0.5]], "relaxed_in": "r²SCAN", "starting_structure": "a calculated one from the Alexandria database"}, "values": {"band_gap_eV": 1.69, "gap_type": "indirect", "valence_top_at": "L", "conduction_bottom_at": "X", "least_direct_gap_eV": 2.56, "least_direct_gap_at": "X", "band_gap_with_spin_orbit_eV": 1.68, "least_direct_gap_with_spin_orbit_eV": 2.53}, "ground_state": {"method": "r²SCAN", "program": "dft", "energy_above_hull_meV_per_atom": 53, "band_gap_eV": 1.16, "band_gap_with_spin_orbit_eV": 1.13, "magnetic_order": "none"}, "run_times": {"this_property": ["HSE06 single point with band energies (3 atoms, 7×7×7 k-mesh, bands at 2 k-points): 16 s on 16 vCPUs (AMD EPYC).", "HSE06 single point (3 atoms, 4×4×4 k-mesh): 5 s on 16 vCPUs (AMD EPYC).", "HSE06+SOC single point (3 atoms, 4×4×4 k-mesh): 10 s on 16 vCPUs (AMD EPYC).", "Together these used 8.3 vCPU-minutes."]}}